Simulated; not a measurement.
{"formula": "ScNb2Ru3", "space_group": "P4/mmm", "property": "magnetic moments under pressure", "method": {"name": "r²SCAN, from cells of slightly less and more volume with the shape and atoms relaxed, at 0 K", "program": "dft", "known_error": "In our tests of r²SCAN on three strongly magnetic metals, the net moment's fall with pressure was within 12% of the measured one in two of them, but three times too small in YFe₂, and in 29 crystals whose d ln m/d ln V was 1 or more, another meta-GGA found no magnetic order in half, and typically differed by a factor of two in the rest."}, "caution": "The crystal's structure or ground state is in some doubt; see the notes after the results.", "values": {"log_moment_slope_with_log_volume": 10.9, "hydrostatic_bulk_modulus_GPa": 207}, "structure": {"cell": {"a": 3.166, "c": 9.542}, "sites": [["Sc", "1a", 0, 0, 0], ["Nb", "2g", 0, 0, 0.3336], ["Ru", "1d", 0.5, 0.5, 0.5], ["Ru", "2h", 0.5, 0.5, 0.1752]], "relaxed_in": "r²SCAN", "starting_structure": "a calculated one from the Alexandria database"}, "ground_state": {"method": "r²SCAN", "program": "dft", "energy_above_hull_meV_per_atom": 30, "magnetic_order": "ferromagnetic", "kind_of_order_is_decided_in_this_method": false}, "notes_on_the_results": {"notes": ["With 2% less and more volume (steps of 0.02 in ln V), and the shape and atoms relaxed, in the same magnetic order, the pressure changes by +4.31 and −3.95 GPa, which is a bulk modulus of 207 GPa. Each 1% of volume changes a by 0.34% and c by 0.33%.", "The integral of the spin density's size, which is 0.06 μB per atom, changes by −24.08% when squeezed and by +19.62% when stretched, so d ln m/d ln V is 10.92. The net moment changes by −0.056 and +0.042 μB per formula unit.", "The remaining notes are on the crystal's structure and ground state.", "The magnetic order is undecided, since the lowest states are too close to rank with confidence. DFT often gives a metal weak moments that the real one lacks, so this one's may not be real."]}, "run_times": {"this_property": ["r²SCAN relaxation in a fixed cell, 7 runs (6 atoms, 968 k-points, spin-polarised): from 14 s (2 steps) to 25 s (4 steps) on 16 vCPUs (AMD EPYC), summing to 1.9 min."]}}